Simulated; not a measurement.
{"material": "Ti5Ge3", "space_group": "P6_3/mcm (193)", "method": "Plane-wave PAW DFT in our DFT code, on a perfect, fully ordered crystal, which may really be disordered, or stable only at another pressure or temperature. The main method, r²SCAN, relaxed it at 0 K within its space group, and searched its primitive cell for a lower electronic or magnetic state. Its Fermi surface is in r²SCAN, PBEsol, LAK (the meta-GGA of Lebeda, Aschebrock and Kümmel), HSE06 and r²SCAN with spin–orbit coupling, all from that structure and any moments, with no further search. Spin–orbit coupling is left out unless it's named. The interpolated bands were cut into sheets at a row of energies, for a thermal mean at 295 K, and Chambers's formula was summed over the electrons' semiclassical orbits on them, without magnetic breakdown. Except in any section on phonons, the scattering isn't calculated. Every state is assumed to have either the same mean free path λ or the same relaxation time, whose size then cancels from the weak-field Hall coefficient. In PBEsol, LAK and r²SCAN with spin–orbit coupling the sheets are the program's coarser ones, since the run with the usual ones failed. The Hall tensors for assumed scattering in PBEsol, LAK and r²SCAN with spin–orbit coupling, at 295 K, and any bands' parts of them, come instead from further runs, in which our own code summed the weak-field limit of Chambers's formula over the sheets' triangles, with no orbits. Those sheets were cut at the usual accuracy, though in r²SCAN with spin–orbit coupling without the program's optional refinement.", "definitions": "The Hall tensor R is that of E = (R B) × J, and is negative for electrons. Its mean is a third of its trace. The Hall density is 1/|eR|, from that mean, and counts the carriers only for a single round pocket. ρλ is the resistivity times an equal path, and its mean is that of the mean conductivity. The Hall mobility is the size of the mean R over the mean resistivity, so in an anisotropic metal it mixes directions. It's left out where the anisotropy is extreme, or puts it above the mobility for every choice of axes. The ballistic conductance is per area of the named plane. x lies along a, y in the plane of a and b, and z at right angles to both.", "tests": "Our tests, as shares of a Hall tensor's largest component (or of 0.5e-10 m³/C, if that is more), for assumed scattering: in the main method, finer meshes and sheets moved about 4,000 metals' tensors at 0 K by a median 0.3%, about one in 100 by over 10%, and the worst by 56%. Our own sum over the triangles stands in for the orbits where the usual sheets failed, where ρλ differs over tenfold between directions, or where the tensors at 0 and 295 K lie very far apart. In PBEsol, VASP with BoltzTraP2 repeated 131 cells of up to 8 atoms within a median 2.5% for equal paths and 5% for equal times, though a tenth were over about 20% off, and the worst 73%. The finer settings moved the mean transverse magnetoresistance at 100 T nm by a median 0.3% of itself and up to 20%, where it's over 0.001%. HSE06's k-mesh is twice as coarse as the others', and neither it nor the phonons' meshes were tested.", "lab_check": "Our Hall coefficients missed their lab check, which was fixed beforehand for equal paths. In 15 nonmagnetic compounds at room temperature, two of them silicides and none an aluminide, the main method's differed from the measured ones by a median 59%, with one sign wrong, and 5 of 14 elements' signs were wrong too. For equal times the compounds' differed by 57%, with no sign wrong. With the phonons' own scattering they differed by 39%, with no sign wrong, in the 14 that gave a value. Most of the measurements are of films or were read off figures, and three doubtful ones were left out. Other studies of three of our worst misses, which we looked for only afterwards, differ from those used by up to tenfold and lie nearer to ours, so these figures may overstate our errors up to twofold.", "series": ["The Ge–Ti system: Hall coefficients", "Crystals in P6_3/mcm with 6 Ge and 4+6 X in the primitive cell: Hall coefficients", "Crystals in P6_3/mcm with 4+6 Ti and 6 X in the primitive cell: Hall coefficients"], "doubts": ["Some of these results are doubtful; see the notes after them."], "with_the_phonons'_scattering": "Its phonons weren't calculated, so its stability is unchecked too.", "Hall_coefficient_at_295_K_for_assumed_scattering_1e-10_m3_C": {"r²SCAN": {"equal_mean_free_paths": {"field along a": -0.276, "field along c": 3.98, "mean": 1.14}, "equal_relaxation_times": {"field along a": 0.741, "field along c": 10.3, "mean": 3.91}}, "PBEsol": {"equal_mean_free_paths": {"field along a": -0.405, "field along c": 2.52, "mean": 0.57}, "equal_relaxation_times": {"field along a": 0.499, "field along c": 9.96, "mean": 3.65}}, "LAK": {"equal_mean_free_paths": {"field along a": 0.074, "field along c": 2.1, "mean": 0.748}, "equal_relaxation_times": {"field along a": 0.788, "field along c": 9.54, "mean": 3.71}}, "HSE06": {"equal_mean_free_paths": {"field along a": 2.22, "field along c": 11.7, "mean": 5.37}, "equal_relaxation_times": {"field along a": 3.21, "field along c": 12.6, "mean": 6.35}}, "r²SCAN with spin–orbit coupling": {"equal_mean_free_paths": {"field along a": -0.38, "field along c": 3.87, "mean": 1.04}, "equal_relaxation_times": {"field along a": 0.817, "field along c": 10.2, "mean": 3.96}}}, "its_mean_for_equal_paths": {"sign": "All 5 methods with a value have it positive, though they share that assumption.", "range_across_methods_1e-10_m3_C": 4.8, "as_percent_of_their_mean_size": 270.0}, "from_that_mean": {"r²SCAN": {"sign": "as of holes", "Hall_density_1e22_per_cm3": 5.46, "Hall_density_per_atom": 0.875, "Hall_mobility_for_each_nm_of_path_cm2_V_s": 0.487}, "PBEsol": {"sign": "as of holes", "Hall_density_1e22_per_cm3": 10.9, "Hall_density_per_atom": 1.75, "Hall_mobility_for_each_nm_of_path_cm2_V_s": 0.246}, "LAK": {"sign": "as of holes", "Hall_density_1e22_per_cm3": 8.35, "Hall_density_per_atom": 1.34, "Hall_mobility_for_each_nm_of_path_cm2_V_s": 0.315}, "HSE06": {"sign": "as of holes", "Hall_density_1e22_per_cm3": 1.16, "Hall_density_per_atom": 0.186, "Hall_mobility_for_each_nm_of_path_cm2_V_s": 2.13}, "r²SCAN with spin–orbit coupling": {"sign": "as of holes", "Hall_density_1e22_per_cm3": 6.02, "Hall_density_per_atom": 0.964, "Hall_mobility_for_each_nm_of_path_cm2_V_s": 0.442}}, "by_band_in_r²SCAN_for_equal_paths": {"about": "The bands near the Fermi level, upwards in energy, but for those with next to no part. Two that a screw axis sticks together on a face of the zone count as one.", "bands": [{"percent_of_the_conductivity": 52.0, "part_of_the_mean_Hall_coefficient_1e-10_m3_C": 4.28}, {"percent_of_the_conductivity": 48.0, "part_of_the_mean_Hall_coefficient_1e-10_m3_C": -3.14}]}, "magnetoresistance": {"about": "The rise of the resistivity in a field, in % and to no finer than 0.001, for equal paths. It depends only on the field times the path. A mean is over fields and currents along x, y and z. These values have no lab check.", "transverse_mean": {"r²SCAN": {"100 T nm": 1.3, "1000 T nm": 35.0}, "PBEsol": {"100 T nm": 1.3, "1000 T nm": 34.0}, "LAK": {"100 T nm": 1.2, "1000 T nm": 33.0}, "HSE06": {"100 T nm": 1.4, "1000 T nm": 35.0}, "r²SCAN with spin–orbit coupling": {"100 T nm": 1.4, "1000 T nm": 36.0}}, "longitudinal_mean": {"r²SCAN": {"100 T nm": 0.43, "1000 T nm": 10.0}, "PBEsol": {"100 T nm": 0.39, "1000 T nm": 9.5}, "LAK": {"100 T nm": 0.37, "1000 T nm": 9.4}, "HSE06": {"100 T nm": 0.51, "1000 T nm": 12.0}, "r²SCAN with spin–orbit coupling": {"100 T nm": 0.43, "1000 T nm": 9.7}}, "in_r²SCAN_at_100_T_nm": {"field along x": {"current along x": 0.59, "current along y": 1.6, "current along z": 0.8}, "field along y": {"current along x": 1.6, "current along y": 0.57, "current along z": 0.8}, "field along z": {"current along x": 1.7, "current along y": 1.6, "current along z": 0.13}}}, "Fermi_surface": {"r²SCAN": {"rho_lambda_1e-16_ohm_m2": {"along a": 29.2, "along c": 16.9, "mean": 23.5}, "mean_speed_1e5_m_s": 2.73, "ballistic_conductance_1e15_S_m2": {"(0001)": 0.38, "(10-10)": 0.263, "(11-20)": 0.263, "(10-11)": 0.355}}, "PBEsol": {"rho_lambda_1e-16_ohm_m2": {"along a": 28.6, "along c": 16.7, "mean": 23.2}, "mean_speed_1e5_m_s": 2.52, "ballistic_conductance_1e15_S_m2": {"(0001)": 0.383, "(10-10)": 0.267, "(11-20)": 0.268, "(10-11)": 0.36}}, "LAK": {"rho_lambda_1e-16_ohm_m2": {"along a": 29.5, "along c": 17.1, "mean": 23.7}, "mean_speed_1e5_m_s": 2.8, "ballistic_conductance_1e15_S_m2": {"(0001)": 0.376, "(10-10)": 0.259, "(11-20)": 0.259, "(10-11)": 0.352}}, "HSE06": {"rho_lambda_1e-16_ohm_m2": {"along a": 30.1, "along c": 18.9, "mean": 25.2}, "mean_speed_1e5_m_s": 3.63, "ballistic_conductance_1e15_S_m2": {"(0001)": 0.343, "(10-10)": 0.25, "(11-20)": 0.251, "(10-11)": 0.326}}, "r²SCAN with spin–orbit coupling": {"rho_lambda_1e-16_ohm_m2": {"along a": 28.9, "along c": 17.0, "mean": 23.5}, "mean_speed_1e5_m_s": 2.71, "ballistic_conductance_1e15_S_m2": {"(0001)": 0.376, "(10-10)": 0.263, "(11-20)": 0.264, "(10-11)": 0.355}}}, "at_0_K": {"Hall_coefficient_1e-10_m3_C": {"r²SCAN": {"equal_mean_free_paths": {"field along a": 0.439, "field along c": 4.64, "mean": 1.84}, "equal_relaxation_times": {"field along a": 1.24, "field along c": 10.9, "mean": 4.45}}}, "largest_change_of_a_component_with_finer_meshes_and_sheets_in_r²SCAN": {"equal_mean_free_paths": {"1e-10_m3_C": 0.16, "percent_of_the_largest_component": 3.4}, "equal_relaxation_times": {"1e-10_m3_C": 0.044, "percent_of_the_largest_component": 0.4}}}, "copper_calculated_likewise": {"Hall_coefficient_at_295_K_1e-10_m3_C": {"with_the_phonons'_scattering": {"r²SCAN": -0.399, "PBEsol": -0.389, "RPBE": -0.477}, "equal_mean_free_paths": {"r²SCAN": -0.357, "PBEsol": -0.358, "LAK": -0.35, "HSE06": -0.375}, "equal_relaxation_times": {"r²SCAN": -0.452, "PBEsol": -0.453, "LAK": -0.444, "HSE06": -0.472}}, "transverse_magnetoresistance_at_100_T_nm_percent": {"r²SCAN": 0.027, "PBEsol": 0.027, "LAK": 0.027, "HSE06": 0.028}}, "structure_in_r²SCAN": {"conventional_cell": {"lengths_A": [7.5473, 7.5473, 5.1963], "angles_deg": [90.0, 90.0, 120.0]}, "primitive_vectors_A": [[7.5473, 0.0, 0.0], [-3.7736, 6.5361, 0.0], [0.0, 0.0, 5.1963]], "fractional_sites": [["Ti", 0.3333, 0.6667, 0.0], ["Ti", 0.6667, 0.3333, 0.5], ["Ti", 0.6667, 0.3333, 0.0], ["Ti", 0.3333, 0.6667, 0.5], ["Ti", 0.251, 0.0, 0.25], ["Ti", 0.0, 0.251, 0.25], ["Ti", 0.749, 0.749, 0.25], ["Ti", 0.749, 0.0, 0.75], ["Ti", 0.0, 0.749, 0.75], ["Ti", 0.251, 0.251, 0.75], ["Ge", 0.6109, 0.0, 0.25], ["Ge", 0.0, 0.6109, 0.25], ["Ge", 0.3891, 0.3891, 0.25], ["Ge", 0.3891, 0.0, 0.75], ["Ge", 0.0, 0.3891, 0.75], ["Ge", 0.6109, 0.6109, 0.75]]}, "notes_on_the_results": {"doubts": ["In HSE06 the program warned of a possible lower state, with a gap or unpaired spins, though true metals can get that warning too. None was searched for.", "For a field along at least one axis, the Hall coefficient's sign depends on the scattering.", "In r²SCAN its bands' parts of the mean Hall coefficient for equal paths nearly cancel, so unequal scattering could change even its sign.", "In PBEsol and LAK the Hall tensor's terms change sharply with energy, which our row of energies may not resolve, so at 295 K it may be 10% off or more."]}, "run_times": ["r²SCAN relaxation of the crystal, with a search for lower electronic states, in our DFT code (16 atoms): 310 s on 32 vCPUs (Intel Xeon).", "r²SCAN Fermi sheets at 295 K, with their orbits in a magnetic field, in our DFT code (16 atoms): 702 s on 16 vCPUs (AMD EPYC 9755).", "r²SCAN Fermi sheets at 0 K, with their orbits in a magnetic field, in our DFT code, 2 runs (16 atoms): 17 to 55 s each on 16 vCPUs (AMD EPYC 9R45, Intel Xeon).", "PBEsol Fermi sheets at 295 K, with their orbits in a magnetic field, in our DFT code, in which at least one calculation stopped for want of memory: 91 s on 16 vCPUs (AMD EPYC).", "PBEsol Fermi sheets at 295 K, with their orbits in a magnetic field, in our DFT code (16 atoms): 21 s on 16 vCPUs (AMD EPYC).", "LAK Fermi sheets at 295 K, with their orbits in a magnetic field, in our DFT code, in which at least one calculation stopped for want of memory: 111 s on 16 vCPUs (AMD EPYC).", "LAK Fermi sheets at 295 K, with their orbits in a magnetic field, in our DFT code (16 atoms): 29 s on 16 vCPUs (AMD EPYC).", "HSE06 Fermi sheets at 295 K, with their orbits in a magnetic field, in our DFT code (16 atoms): 493 s on 16 vCPUs (Intel Xeon).", "r²SCAN with spin–orbit coupling Fermi sheets at 295 K, with their orbits in a magnetic field, in our DFT code, in which at least one calculation stopped for want of memory: 1,213 s on 16 vCPUs (Intel Xeon).", "r²SCAN with spin–orbit coupling Fermi sheets at 295 K, with their orbits in a magnetic field, in our DFT code (16 atoms): 95 s on 16 vCPUs (Intel Xeon).", "PBEsol Fermi sheets at 295 K, for the sum over their triangles, in our DFT code, 2 runs (16 atoms): 57 to 147 s each on 16 vCPUs (Intel Xeon).", "LAK Fermi sheets at 295 K, for the sum over their triangles, in our DFT code, 2 runs (16 atoms): 77 to 96 s each on 16 vCPUs (AMD EPYC).", "r²SCAN with spin–orbit coupling Fermi sheets at 295 K, for the sum over their triangles, in our DFT code (16 atoms): 96 s on 16 vCPUs (AMD EPYC)."]}